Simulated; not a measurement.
{"formula": "MgNi2SbO6", "space_group": "R3", "property": "magnetocrystalline anisotropy and orbital moments", "method": {"name": "r²SCAN with spin–orbit coupling, by second variation with a local stand-in for r²SCAN's exchange–correlation kernel in the spins' response", "program": "dft", "known_error": "On 20 ferromagnetic metals in our tests, given their measured structures and orders, it had the measured easy direction for 15 and the anisotropy constant within a factor of two for 10, but another order can reverse its sign."}, "notes": ["These values belong to the calculated collinear order, which may well not be the real one, and another order would have others.", "The finest k-mesh has 3,456 points, with 68 empty bands and a smearing of 0.1 eV.", "An element's sites are numbered as they come in the structure.", "The remaining notes are on the crystal's structure and ground state.", "r²SCAN+U can choose the wrong magnetic order, or give one to a crystal that really has none."], "caution": "The crystal's structure or ground state is in some doubt; see the notes after the results.", "structure": {"cell": {"a": 5.081, "c": 13.834}, "sites": [["Mg", "3a", 0, 0, 0], ["Ni", "3a", 0, 0, 0.2021], ["Ni", "3a", 0, 0, 0.7067], ["Sb", "3a", 0, 0, 0.5074], ["O", "9b", 0.0045, 0.3096, 0.1082], ["O", "9b", 0.0423, 0.6805, 0.2708]], "relaxed_in": "r²SCAN+U (U = 2.4 eV on Ni)", "starting_structure": "a calculated one from the Alexandria database"}, "values": {"anisotropy_constant_MJ_per_m3": null}, "ground_state": {"method": "r²SCAN+U", "program": "dft", "energy_above_hull_meV_per_atom": 31, "magnetic_order": "ferromagnetic", "kind_of_order_is_decided_in_this_method": false}, "notes_on_the_results": {"notes": ["None of the figures below is given as a value, since it is an oxide or a halide that comes out as a metal, which is often false and then spoils the anisotropy.", "Spin–orbit coupling is added to the collinear state by second variation. In r²SCAN the spin moments within atomic spheres are Ni1 1.24, Ni2 1.40, O1 0.05, O2 0.05 μB. This calculation leaves out the U, so its moments and gap differ from the ground state's. The net spin moment gives μ₀M = 0.34 T.", "The spins come out lying in the plane at right angles to c. Along c they cost 0.55 meV per magnetic atom more, so K = −1.72 MJ/m³, to within about 0.03 from the k-points and their smearing.", "Orbital moments within atomic spheres, in second variation, with the spins along c and then along a, and positive where parallel to the atom's spin: Ni1 0.045 and 0.051; Ni2 0.060 and 0.062 μB.", "The remaining notes are on the crystal's structure and ground state.", "The magnetic order is undecided, since the lowest states are too close to rank with confidence.", "The Ni ions lie on a symmetry axis and, by a rough count from the net moment, may have their d level partly filled, and no run started from a Jahn–Teller distortion that alternates from ion to ion. So r²SCAN+U could have missed a gap that needs such a distortion, or an order of the orbitals or charges.", "The crystal comes out as a metal with its U, which suits insulators: a U favours moments, and an order of charges or orbitals that would open a gap can be missed."]}, "run_times": {"this_property": ["r²SCAN single point with force-theorem magnetic anisotropy, 2 runs (10 atoms, 432 k-points, spin-polarised): 45 s and 2.2 min (3,456-point k-mesh for the non-self-consistent bands) on 16 vCPUs (AMD EPYC).", "pymatgen, Ewald sums of magnetic dipoles: 1 s on 4 vCPUs (Intel Xeon).", "Together these used 48 vCPU-minutes."]}}